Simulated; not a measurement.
{"property": "capture of carriers at a defect's level", "host": "4H-SiC", "formula": "SiC", "space_group": "P6_3mc", "defect": "Mg on a site of Si next to Mg on a site of Si", "symbol": "Mg_Si–Mg_Si", "level": "(-1/-2)", "lies_on": "the hexagonal site of Si and the quasi-cubic site of Si", "series": ["Capture at the levels of Mg_Si–Mg_Si in 4H-SiC", "Capture at the (-1/-2) level of Mg_Si in 4H-SiC, alone and with a neighbouring defect"], "method": "Every value is calculated by DFT, and not measured, in our plane-wave PAW DFT code. Each is under its method's name: the screened hybrid HSE06; DD-r²SCAN, which is r²SCAN with a share of 1/ε∞ = 0.151 of unscreened exact exchange; the middle-range hybrid HISS; or plain r²SCAN, whose gap is too narrow. The cell has 160 sites, on r²SCAN's lattice, with a shifted 2×2×2 k-mesh and smooth cutoffs centred on 390 eV (HSE06, DD-r²SCAN, HISS and r²SCAN). Each charge's start came from a search of many sites, shapes and spins in r²SCAN and HSE06, on an earlier build. HSE06 relaxed those starts. To find two states that a downhill path joins, one charge's structure is then given the other charge and relaxed. Each method relaxed both states at those spins, and followed each along the line through the minima, with closed shells kept unpolarised. Lower electronic states were searched for at both minima's structures, and not at the other points. The points take a looser SCF tolerance than the default, which moved a test's energy by under 0.2 meV. Where the carrier leaves its orbital on the defect, the difference of the two curves is extended as a straight line. Levels have Kumagai and Oba's correction (Phys. Rev. B 89, 195205), and count from that method's own band edges. The ions beyond the cell are added, as a second vibration that a point charge displaces, to the relaxation energies, Huang–Rhys factors, light, barriers and cross-sections. Cross-sections follow Alkauskas, Yan and Van de Walle (Phys. Rev. B 90, 075202), on each method's anharmonic curves. All take HSE06's electron–phonon coupling with the bands within 26 meV of the edge, uncorrected for the cell's charge, and a point charge's Sommerfeld factor at HSE06's harmonic mean mass. That analysis is by our own code. There is no spin–orbit coupling, dispersion term, vibrational entropy or narrowing of the gap by vibrations.", "lab_check": {"result": "This kind missed most of the marks that were set before it was compared with measurements. Only its levels passed. The figures are HSE06's, mostly for Si, Ge and GaN, and no gate oxide or silicon nitride was checked.", "levels": "Passed in HSE06 and DD-r²SCAN, and missed in the other two. 55 of 57 were found, and missed by 0.13 eV on average (10% of the gap), and by up to 0.67. DD-r²SCAN's missed by 0.13, HISS's by 0.18 and r²SCAN's by 0.28. Differences within a host missed by 0.14 eV, which is 90% of their mean size, though those over 0.2 eV had the right sign in 93% of pairs. The only three in oxides (Ga₂O₃ and ZnO) were all about 0.4 eV too shallow (34 to 71% of their depth). HSE06's gaps of GaN and AlN are 8% too narrow, and the other hybrids' 5 to 16% too wide. Oxides' gaps may be further off.", "relaxation_energies": "Missed. 20 were too large by 0.17 eV on average (53% of the measured mean), as an offset and not a factor, and the other hybrids' were larger still. In GaN about 0.07 eV of that comes from how the measured ones are defined. Changes within a host were good to 28%, and those over 0.1 eV had the right sign in 96% of pairs. Ten phonon energies were 37% too low, largely as they leave out the ions beyond the cell.", "light": "Missed. All 16 energies were too low, by 0.45 eV on average (17%; DD-r²SCAN's missed by 12% and HISS's by 11%) and by up to 1.3 in ZnO, though changes over 0.2 eV within a host all had the right sign. Ten widths in GaN were within 11% on average, but their order was unreliable.", "cross_sections": "Missed badly. 30 of 44 got a value. The 16 that release under three times their relaxation energy were off by a median factor of 10, and by up to 10⁵. The other 14 were off by a median factor of about 6,000, and by up to 10¹⁰ or more, nearly all too low, as were all 7 at attractive centres.", "barriers": "Missed. The cross-sections' own had a value for only 11, which missed by 0.02 eV on average, or as much as their size. Of the 16 classical barriers on the curves, 8 were under 0.1 eV, and the rest were 0.12 to 2.3 eV. So a high barrier or a small cross-section here doesn't show that the real capture is slow."}, "known_error": "A random sample, of 69 levels of 25 defects, was repeated in HSE06 in a cell about twice as large, at one k-point. In gaps over 2 eV the levels moved by 0.3% of the gap on average, the relaxation energies by 1.5% of their mean and the barriers by 5% of theirs. In narrower gaps those were 1.3%, 7% and 27%, the last mostly in a few cases. Cross-sections typically moved under twofold, but at worst by over 10⁵ (in Ge). By the later, fuller set of those repeats, about one in nine distances between the minima, and one in seven Huang–Rhys factors, moved by 10% or more. Searching 26 crossings in all coordinates changed their barriers by about 20% of their mean, and lowered 5 by over 0.1 eV. In a small cell, VASP's HSE06 repeated 172 sums of the two relaxation energies to 0.3% of their mean in the wider gaps, and to 0.5% in the narrower. In one more it ended in another electronic state, and was 55% higher. A barrier that rests on an extended curve is rough. Searching 61 defects again, with three times the random moves, found a lower state at 7 of their 183 stable charges (4%).", "definitions": "Q is the mass-weighted distance along the straight line from the higher charge's minimum (x = 0) to the lower's (x = 1). A charge's relaxation energy is its energy at the other's structure above its own minimum. Its phonon energy is from the cell's curvature along Q about that minimum, and its Huang–Rhys factor counts the phonons in its relaxation. A barrier on the curves is the least classical energy at which the two states meet, with the carrier at its band's edge. Tunnelling or a crossing off the line can make a real activation energy far lower, and a repulsive centre's field adds to it. Marcus's is (released − λ)²/4λ, for the mean relaxation energy λ, where the two are within twofold. A capture is inverted if it releases more than the final charge's relaxation energy. Light's energies are vertical ones, between the level and that band's edge. They're given where they lie in the gap and both charges keep the carrier on the defect, and don't show that it glows. A width is at half height, for a Gaussian. It takes one vibration along the line for all those in the cell, and so is narrower than they would give wherever soft and stiff ones both take part. A cross-section is for direct capture by many phonons alone, into one final structure, and is the coefficient over √(3kT/m), with the density-of-states mass. It leaves out capture through excited or hydrogen-like states, other vibrations, Auger capture and light, so a real one can be far larger. The carrier is taken to be in its band, though many oxides trap holes by themselves. A host's atom between the sites, with an empty site beside it, has sometimes just swung aside by about 1 Å, with its bonds whole. A small v is a vacancy.", "notes_with_values_in_HSE06_unless_they_name_another_method": ["Some of these results are doubtful; see the notes after them."], "band_gap_eV": {"HSE06": 3.14, "DD-r²SCAN": 3.5, "HISS": 3.68, "r²SCAN": 2.61}, "level_above_valence_band_eV": {"HSE06": 1.1, "DD-r²SCAN": 1.26, "HISS": 1.36, "r²SCAN": 0.81}, "distance_between_the_minima_u½Å": {"HSE06": 0.79, "DD-r²SCAN": 0.81, "HISS": 0.87, "r²SCAN": 0.71}, "longest_move_of_an_atom_Å": {"HSE06": 0.09, "DD-r²SCAN": 0.09, "HISS": 0.09, "r²SCAN": 0.07}, "part_of_each_relaxation_energy_from_ions_beyond_the_cell_eV": 0.09, "states": [{"charge": -1, "net_spin_μB": 3, "structure_in_HSE06": "One Mg lies on a 4-fold site of Si, with 4 C at 2.05 to 2.16 Å. One Mg lies on a 4-fold site of Si, with 4 C at 2.05 to 2.17 Å. Those two atoms are 3.09 Å apart.", "relaxation_energy_eV": {"HSE06": 0.33, "DD-r²SCAN": 0.36, "HISS": 0.46, "r²SCAN": 0.18}, "phonon_energy_meV": {"HSE06": 60, "DD-r²SCAN": 62, "HISS": 65, "r²SCAN": 50}, "Huang_Rhys_factor": {"HSE06": 4.7, "DD-r²SCAN": 5.1, "HISS": 6.5, "r²SCAN": 2.5}}, {"charge": -2, "net_spin_μB": 2, "structure_in_HSE06": "One Mg lies on a 4-fold site of Si, with 4 C at 2.05 to 2.17 Å. One Mg lies on a 4-fold site of Si, with 4 C at 2.06 to 2.10 Å. Those two atoms are 3.07 Å apart.", "relaxation_energy_eV": {"HSE06": 0.39, "DD-r²SCAN": 0.44, "HISS": 0.52, "r²SCAN": 0.24}, "phonon_energy_meV": {"HSE06": 68, "DD-r²SCAN": 68, "HISS": 71, "r²SCAN": 54}, "Huang_Rhys_factor": {"HSE06": 5.2, "DD-r²SCAN": 5.9, "HISS": 6.9, "r²SCAN": 3.5}}], "electron_capture": {"reaction": "Mg_Si–Mg_Si(-1) + e⁻ → Mg_Si–Mg_Si(-2)", "centre": "repulsive", "energy_released_eV": {"HSE06": 2.04, "DD-r²SCAN": 2.25, "HISS": 2.32, "r²SCAN": 1.8}, "barrier_rests_on_an_extended_curve_in": "HSE06, DD-r²SCAN, HISS and r²SCAN", "barrier_on_the_curves_eV": {"r²SCAN": "over 2.5"}, "Marcus's_barrier_eV": {"HSE06": 1.98, "DD-r²SCAN": 2.14, "HISS": 1.69, "r²SCAN": "over 2.5"}, "emitted_light_eV": {"HSE06": 1.65, "DD-r²SCAN": 1.81, "HISS": 1.8, "r²SCAN": 1.56}, "its_width_at_0_K_eV": {"DD-r²SCAN": 0.43, "HISS": 0.48, "r²SCAN": 0.32}, "absorbed_light_that_frees_the_carrier_eV": {"HSE06": 2.37, "DD-r²SCAN": 2.6, "HISS": 2.78, "r²SCAN": 1.98}, "no_cross_section": "No usable electron–phonon coupling was obtained."}, "hole_capture": {"reaction": "Mg_Si–Mg_Si(-2) + h⁺ → Mg_Si–Mg_Si(-1)", "centre": "attractive", "energy_released_eV": {"HSE06": 1.1, "DD-r²SCAN": 1.26, "HISS": 1.36, "r²SCAN": 0.81}, "barrier_rests_on_an_extended_curve_in": "HSE06, DD-r²SCAN, HISS and r²SCAN", "barrier_on_the_curves_eV": {"HSE06": "0.4 to 0.9, by where the extension begins", "DD-r²SCAN": "0.5 to 1.1, by where the extension begins"}, "Marcus's_barrier_eV": {"HSE06": 0.39, "DD-r²SCAN": 0.46, "HISS": 0.39, "r²SCAN": 0.43}, "emitted_light_eV": {"HSE06": 0.77, "DD-r²SCAN": 0.9, "HISS": 0.9, "r²SCAN": 0.63}, "its_width_at_0_K_eV": {"HISS": 0.42, "r²SCAN": 0.26}, "absorbed_light_that_frees_the_carrier_eV": {"HSE06": 1.49, "DD-r²SCAN": 1.7, "HISS": 1.89, "r²SCAN": 1.04}, "no_cross_section": "No usable electron–phonon coupling was obtained."}, "agreement_between_methods": {"the_level_lies": {"in the gap's lower half": "HSE06, DD-r²SCAN, HISS and r²SCAN"}, "the_lower_barrier_on_the_curves_is": {"the hole's": "HISS and r²SCAN"}, "the_electron's_capture_is": {"inverted": "HSE06, DD-r²SCAN, HISS and r²SCAN"}, "the_hole's_capture_is": {"inverted": "HSE06, DD-r²SCAN, HISS and r²SCAN"}, "range_of_λ_among_the_hybrids_as_percent_of_its_mean": 32}, "atoms_in_HSE06": {"orbital_that_takes_the_carrier": "By Löwdin's projections at x = 0.5 and one k-point, which can make like atoms differ, it has 48% on C7 (mostly p), 6% on C5 (mostly p), 6% on C9 (mostly p) and 5% on C11 (mostly p), and 8% on the half of the atoms that is furthest from the defect.", "bonds_and_near_distances_that_change_most_Å_from_-1_to_-2": ["C7–Mg2 2.166 → 2.059", "C7–Si1 1.871 → 1.825", "Si3–C7 1.856 → 1.812", "Si2–C7 1.854 → 1.812", "C3–Mg2 2.069 → 2.093", "C8–Si1 1.892 → 1.916"], "columns": "atom | place at x = 0, in Å from the defect's middle | move to x = 1, in Å | moments at x = 0 and 1, in μB | Bader charges likewise", "nearest_atoms": ["Mg1 | -0.75 0.45 -1.27 | 0.01 0.00 0.02 | 0.10 0.10 | 1.62 1.62", "Mg2 | 0.75 -0.45 1.27 | 0.02 0.01 0.00 | 0.11 0.05 | 1.62 1.62", "C1 | 0.75 -2.38 0.60 | -0.02 -0.01 0.01 | 0.03 0.01 | -2.88 -2.90", "C3 | -0.99 0.56 0.80 | -0.02 -0.01 0.01 | 0.52 0.51 | -2.40 -2.40", "C4 | -2.50 1.41 -1.89 | 0.01 0.00 0.00 | 0.12 0.10 | -2.80 -2.81", "C5 | 0.74 -0.41 3.36 | -0.02 -0.01 0.01 | 0.11 0.06 | -2.81 -2.85", "C6 | -0.79 -1.60 -1.94 | 0.00 0.00 0.00 | 0.44 0.44 | -2.46 -2.46", "C7 | 2.52 0.59 0.57 | -0.07 -0.04 0.03 | 0.45 0.00 | -2.45 -2.90", "Si1 | 2.32 0.48 -1.28 | 0.02 0.01 0.06 | 0.04 0.00 | 2.89 2.89", "Si2 | 3.86 -0.45 1.32 | -0.04 0.04 -0.03 | 0.04 0.00 | 2.85 2.86", "Si3 | 2.28 2.27 1.32 | 0.02 -0.05 -0.03 | 0.04 0.00 | 2.85 2.86", "C8 | 2.29 -1.33 -1.85 | 0.00 0.01 0.01 | 0.01 0.00 | -2.86 -2.86", "C9 | 3.89 1.35 -1.86 | 0.00 0.00 -0.01 | 0.05 0.00 | -2.83 -2.88", "C10 | 0.75 -4.03 -1.88 | 0.00 0.00 0.00 | 0.06 0.06 | -2.82 -2.83", "C11 | 3.83 3.14 0.67 | 0.00 0.01 0.00 | 0.04 0.00 | -2.83 -2.87"]}, "curves_in_HSE06": {"columns": "x | Q in u½Å | the cell's energy in eV above its own minimum, of Mg_Si–Mg_Si(-1) | of Mg_Si–Mg_Si(-2). Brackets mark a point that the curve leaves out, as one charge's electrons are changing their state there or before it, and a dash one that wasn't obtained.", "points": ["-3.07 | -2.42 | 2.587 | (2.802)", "-2.24 | -1.77 | 1.394 | (1.633)", "-1.47 | -1.16 | 0.601 | (0.863)", "-0.72 | -0.57 | 0.145 | (0.430)", "0.00 | 0.00 | 0.000 | (0.299)", "0.25 | 0.20 | 0.017 | 0.185", "0.50 | 0.39 | 0.066 | 0.083", "0.75 | 0.59 | 0.145 | 0.021", "1.00 | 0.79 | (0.238) | 0.000", "1.65 | 1.30 | (0.437) | 0.145", "2.31 | 1.82 | – | 0.608", "2.97 | 2.35 | – | 1.408", "3.66 | 2.89 | – | 2.611"]}, "host_crystal": {"primitive_cell_Å": ["3.0779 0.0000 0.0000", "-1.5390 2.6655 0.0000", "0.0000 0.0000 10.0772"], "supercell_matrix": [[0, 4, 0], [2, -1, -1], [-5, -2, 0]], "nearest_image_Å": 12.3, "means_over_directions_in_r²SCAN": {"optical_permittivity": 6.64, "static_permittivity": 10.0, "mean_longitudinal_optical_phonon_meV": 121}, "masses_of_one_band_and_valley_in_HSE06": {"electron": {"density_of_states": 0.35, "harmonic_mean": 0.34}, "hole": {"density_of_states": 1.6, "harmonic_mean": 0.68}}}, "notes_on_the_results": {"notes_with_values_in_HSE06_unless_they_name_another_method": ["In the search for starts Mg_Si–Mg_Si(-1) had another spin within 0.1 eV, so its spin is undecided.", "This Mg_Si–Mg_Si(-2) lies 0.04 eV above the lowest that was found at that charge, which lies on the quasi-cubic site of Si and the quasi-cubic site of Si. The level between the two charges' lowest states, which needs a change of site, is at 1.06 eV from the valence band's edge.", "In the search for starts Mg_Si–Mg_Si(-2) had another spin within 0.1 eV, so its spin is undecided.", "In the search for starts this pair at -2 lay above its separated parts at every Fermi level, so there it isn't bound, and would last only while they can't move.", "In HSE06 and DD-r²SCAN the range of the hole's barrier includes an extension from a point at which two orbitals seem to mix, which tends to be too high.", "In HSE06 and DD-r²SCAN the carrier changes its orbital on the defect between the minima. The curves keep to one orbital, so barriers beyond that change are less sure."]}, "run_times": ["HSE06 relaxation and search for lower electronic states in our DFT code, 3 runs (160 atoms): 29 to 42 s each on one H100.", "HSE06 in our DFT code: both charges' relaxations, the points of both curves, and the searches for lower electronic states (160 atoms): 273 s on one H100.", "HSE06 relaxation of the perfect supercell, and band edges in the primitive cell, in our DFT code (160 atoms): 12 s on one H200.", "HSE06 electron–phonon couplings with the band edges in our DFT code (160 atoms): 121 s on one H100.", "DD-r²SCAN in our DFT code: both charges' relaxations, the points of both curves, and the searches for lower electronic states (160 atoms): 269 s on one H100.", "DD-r²SCAN relaxation of the perfect supercell, and band edges in the primitive cell, in our DFT code (160 atoms): 15 s on one H100.", "HISS in our DFT code: both charges' relaxations, the points of both curves, and the searches for lower electronic states (160 atoms): 289 s on one H100.", "HISS relaxation of the perfect supercell, and band edges in the primitive cell, in our DFT code (160 atoms): 33 s on one H200.", "r²SCAN in our DFT code: both charges' relaxations, the points of both curves, and the searches for lower electronic states (160 atoms): 1,322 s on 32 vCPUs (AMD EPYC 9755).", "r²SCAN relaxation of the perfect supercell, and band edges in the primitive cell, in our DFT code (160 atoms): 17 s on 32 vCPUs (AMD EPYC)."]}